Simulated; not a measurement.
{"formula": "Zr3Ag4", "space_group": "I4/mmm", "property": "Bader charges", "method": {"name": "r²SCAN, with Bader's analysis of the density", "program": "our DFT code", "known_error": "In our tests on over 100 crystals, our DFT code's and VASP's mean charges of an element differed by 0.01 e in the median, and by about 0.3 e at most, in perchlorates, where our DFT code's match a calculation with all the electrons."}, "notes": ["Sites are numbered by element in the order of the structure's list, and are given only where an element's atoms differ by 0.05 e or more.", "A Bader charge is not an oxidation state: in a salt it's usually smaller, and in an alloy it also counts how the atoms share the space.", "Our own script averages the atoms' charges, and gives any maximum of the density on a bond between two like atoms of a non-metal or metalloid to those atoms.", "Electrons between the atoms, as in an electride, count as an atom's unless the density has a maximum there.", "The remaining notes are on the crystal's structure and ground state.", "r²SCAN can give a metal moments that are too large, or that the real one lacks, and can choose the wrong order."], "caution": "The crystal's structure or ground state is in some doubt; see the notes after the results.", "values": {"mean_charges_e": {"Zr": 1.09, "Ag": -0.76}, "charges_of_unlike_sites_e": {"Zr1": 1.48, "Zr2": 0.9}, "mean_basin_volumes_Å3": {"Zr": 17.3, "Ag": 20.9}, "electrons_outside_the_atoms_per_formula_unit": 0.22}, "structure": {"cell": {"a": 3.505, "c": 22.256}, "sites": [["Zr", "2a", 0, 0, 0], ["Zr", "4e", 0, 0, 0.2925], ["Ag", "4e", 0, 0, 0.1359], ["Ag", "4e", 0, 0, 0.4293]], "relaxed_in": "r²SCAN", "starting_structure": "a calculated one, made by putting other elements into a structure from the Materials Project or the Crystallography Open Database and relaxing it with the learned potential PET-OMat"}, "ground_state": {"method": "r²SCAN", "program": "our DFT code", "energy_above_hull_meV_per_atom": 9, "magnetic_order": "antiferromagnetic", "kind_of_order_is_decided_in_this_method": false}, "notes_on_the_results": {"notes": ["The density has maxima away from the nuclei, whose 0.22 electrons per formula unit belong to no atom.", "The remaining notes are on the crystal's structure and ground state.", "The magnetic order is undecided, since the lowest states are too close to rank with confidence."]}, "run_times": {"this_property": ["Our DFT code, r²SCAN single point with Bader charges (14 atoms, 392 k-points, spin-polarised): 81 s on 16 vCPUs (AMD EPYC)."]}}